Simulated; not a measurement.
{"formula": "TaCrGe", "space_group": "Pnma", "property": "Bader charges", "method": {"name": "r²SCAN, with Bader's analysis of the density", "program": "our DFT code", "known_error": "In our tests on over 100 crystals, our DFT code's and VASP's mean charges of an element differed by 0.01 e in the median, and by about 0.3 e at most, in perchlorates, where our DFT code's match a calculation with all the electrons."}, "notes": ["A Bader charge is not an oxidation state: in a salt it's usually smaller, and in an alloy it also counts how the atoms share the space.", "Our own script averages the atoms' charges, and gives any maximum of the density on a bond between two like atoms of a non-metal or metalloid to those atoms.", "Electrons between the atoms, as in an electride, count as an atom's unless the density has a maximum there.", "The values leave out spin–orbit coupling.", "The remaining notes are on the crystal's structure and ground state.", "r²SCAN can give a metal moments that are too large, or that the real one lacks, and can choose the wrong order.", "r²SCAN's large moments on Cr made several metals' volumes over 5% too large in our tests."], "values": {"mean_charges_e": {"Ta": 0.96, "Cr": 0.45, "Ge": -1.41}, "mean_basin_volumes_Å3": {"Ta": 15.8, "Cr": 11.8, "Ge": 18.1}}, "structure": {"cell": {"a": 6.344, "b": 3.753, "c": 7.67}, "sites": [["Ta", "4c", 0.0353, 0.25, 0.1735], ["Cr", "4c", 0.1382, 0.25, 0.5553], ["Ge", "4c", 0.2568, 0.25, 0.864]], "relaxed_in": "r²SCAN", "starting_structure": "a calculated one from the Alexandria database"}, "ground_state": {"method": "r²SCAN", "program": "our DFT code", "energy_above_hull_meV_per_atom": 0, "magnetic_order": "antiferromagnetic"}, "run_times": {"this_property": ["Our DFT code, r²SCAN single point with Bader charges (12 atoms, 480 k-points, spin-polarised): 1.9 min on 16 vCPUs (Intel Xeon)."]}}